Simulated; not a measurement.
{"subject": "β-Ga₂O₃ with Se on 5.56% of the O sites (3.2×10²¹ cm⁻³)", "series": ["Dopants on 5.56% of the O sites of β-Ga₂O₃ (3.2×10²¹ cm⁻³)", "Se on O in β-Ga₂O₃"], "host": {"name": "β-Ga₂O₃", "space_group": "C2/m", "conventional_vectors_ang": {"a": [12.256, 0.0, 0.005], "b": [0.0, 3.04, 0.0], "c": [-1.389, 0.0, 5.641]}, "about": "Its lattice was relaxed beforehand in our DFT code, with r²SCAN.", "conduction_edge_at": "Γ", "valence_edge_at": "a point 0.70 Å⁻¹ from Γ"}, "cell": {"about": "One neutral dopant in a periodic cell with the undoped lattice, so the dopants form an ordered array, all of them substitutional, with no pairs, clusters or compensating defects. It doesn't show whether so much can be dissolved, or how much of it would be active in a real sample. In particular, one neutral dopant can't form a negative DX centre by taking another's electron.", "formula": "Ga12O17Se", "nearest_dopants_apart_ang": 5.8, "vectors_ang": [[-1.389, 0.0, 5.641], [6.128, 4.56, 0.002], [-6.128, 4.56, -0.002]]}, "structure": {"method": "r²SCAN in VASP 6.6.1 (our patched build), on a k-mesh of 4×4×4, shifted off Γ, with our own optimiser. PBEsol first relaxed 8 starts with no symmetry in a cell of 60 atoms: the dopant on each of the 3 distinct sites, and on the best one or two, with its neighbours moved out or in, with a bond broken in either of two ways, and shaken. r²SCAN then relaxed the lowest few there, each with the symmetry that it nearly had, and the best once more with no symmetry and a bond stretched. The lowest, and up to three others that might be lower at this concentration, were then relaxed in this cell. A form with less symmetry is taken only if it's lower by about 0.03 eV. In r²SCAN, a dopant whose valence differs from the replaced atom's began with a moment, and unless one is given lost it, or was lower without it. A hybrid's own relaxation, which wasn't run, might trap a carrier that this leaves free.", "site": "O 4i, beside 3 Ga (1 of them tetrahedral)", "point_group": "m", "keeps_the_site's_symmetry": true, "dopant's_move_ang": 0.54, "bonds_ang": ["Ga 2.230", "Ga 2.336", "Ga 2.336"], "the_replaced_atom's_bonds_ang": ["Ga 1.836", "Ga 1.945", "Ga 1.945"], "atoms_near_the_dopant_ang": ["Se 0.000 0.000 0.000", "Ga -1.094 0.000 -1.944", "Ga -0.907 1.626 1.412", "Ga -0.907 -1.626 1.412", "O 2.012 1.560 -1.055", "O 2.012 -1.560 -1.055", "O -0.991 0.000 2.638", "O 1.045 1.584 2.100", "O 1.045 -1.584 2.100", "Ga 2.330 1.518 0.751", "Ga 2.329 -1.518 0.751"]}, "lattice_strain": {"method": "r²SCAN in VASP 6.6.1 (our patched build): the doped cell's stress, less the undoped cell's and corrected for the plane waves' cutoff and the forces left on its atoms, over the host's stiffness. This is the strain that would free the cell, to first order, averaged over the dopant's orientations. It includes the free carriers' own effect. The bands below are at the undoped lattice, and the gap's further change is the undoped host's under this strain, in r²SCAN.", "known_error": "Against measured lattices, for 17 dopants in Si, Ge, diamond, GaAs, GaSb and two oxides, the median error in the strain over the dopants' density was 0.25 Å³, or 9%, with every sign right, which passed our check. In those oxides, Nb's in SrTiO₃ was 1% too large, and Sn's in In₂O₃ 37% too small. It has no layered host.", "mean_linear_strain_percent": 1.669, "by_axis_percent": {"along a": 0.906, "along b": 1.579, "normal to a and b": 2.522}, "linear_strain_over_the_dopants'_density_ang3": 5.26, "gap's_further_change_eV": -0.404}, "bands": {"method": "Each method is a self-consistent run in VASP 6.6.1 (our patched build) on the structure above, with a Gaussian smearing of 0.08 eV and no spin–orbit coupling. Our own script unfolds its orbitals by projecting them on the host's Bloch states. A doped cell's band edge is where most of the weight of the host's edge state has gone, so the dopant's own states may lie in the gap beyond it. Where the dopant splits degenerate states, an edge or valley is the mean of those that fold onto one k-point of the cell. Changes are from the same cell with no dopant, and an edge's own shift is against the mean potential at the cores of the host's atoms beyond the dopant's neighbours. A share on an atom is that of the weight within all the atoms' spheres. Carriers count as free where over half of their orbital (or 35%, if that gives a whole number of them) lies on the host's few states nearest the edge, or nearly all on its nearest dozen, and the edge itself holds some. Two filled orbitals that share one such state evenly count as one. The plane waves reach 430 eV, with the PAW files Ga_d_GW, O_GW and Se_GW. The array folds host states near the conduction edge onto each other, and the dopant's self-consistent potential mixes them. The scattering potential is the root-mean-square matrix element between those that first become nearly level, about 1.74 eV from the edge and 0.87 Å⁻¹ apart, times the cell's volume. Where a second band is nearly level at the same wavevector, the mean includes the element with it too, which may be zero by symmetry. In the Born approximation the rate of scattering between them goes as its square. It isn't a mobility, and says nothing of scattering between other states. It's left out where the dopant mixes them strongly with further levels. Levels are from the doped cell's valence edge, and their ranges are over the k-points that were run. The dopant's own are the states with over a quarter of their weight on it, within the energies that were looked at. For these levels, an edge that isn't well defined is taken as the undoped cell's, aligned by the potential at the cores, or, in a cell with no free carriers or partly filled band, as its lowest empty level, if that is higher.", "known_error": "For 11 isovalent dopants in tetrahedral hosts and In₂O₃, HSE06's change of gap, with the lattice free, always had the measured sign, and a median error of 0.02 eV, or 18% (15 to 34% in the meta-GGAs). It missed our check on the differences between one host's dopants. In our tests on F in ZnO and Al in Si, a cutoff of 620 eV with finer grids moved the meta-GGAs' change of gap, Fermi level and mass by at most 1%. For Al in 54 atoms of Si, a finer k-mesh moved HSE06's by 3%, 1% and under 1%. The array's shape matters. For 147 dopants in two shapes of cell, scaled to one concentration, r²SCAN's change of gap differed by a median of 0.012 eV (28% of it), and for one in ten by over 0.04 eV, or more than its own size. ", "HSE06, a screened hybrid": {"k_mesh": "3×3×3, through Γ", "spin": "It was run without spin.", "outcome": "It gives no free carriers.", "undoped_gap_eV": 4.151, "conduction_edge": {"shift_eV": 0.255, "weight_kept_percent": 92, "on_the_dopant_percent": 3.1}, "valence_edge": {"note": "It isn't well defined, since the dopant spreads its weight over levels that lie well apart.", "split_between": [{"shift_eV": -0.215, "weight_percent": 62}, {"shift_eV": 1.291, "weight_percent": 21}]}, "gap_between_the_cell's_filled_and_empty_bands_at_the_k_points_run_eV": 2.838, "conduction_band_at_the_level_that_one_electron_for_each_dopant_would_reach": {"slope_over_the_undoped_band's": 0.99, "with_only_the_seven_nearest_put_down_to_the_array": 0.97, "with_the_array's_own_slowing": 0.94, "weight_kept_percent": 88, "on_the_dopant_percent": 3.3, "mostly_in_its_shell": "p", "on_the_replaced_atom_when_undoped_percent": 3.2}, "scattering_potential_for_electrons_eV_ang3": 14.0, "impurity_bands_in_the_gap": [{"range_at_its_few_k_points_eV": [0.03, 0.76], "on_the_dopant_percent": 34, "on_its_neighbours_percent": 14, "can_hold_electrons": 2}, {"range_at_its_few_k_points_eV": [0.69, 1.14], "on_the_dopant_percent": 39, "on_its_neighbours_percent": 12, "can_hold_electrons": 2}, {"range_at_its_few_k_points_eV": [1.13, 1.57], "on_the_dopant_percent": 42, "on_its_neighbours_percent": 9, "can_hold_electrons": 2}], "dopant's_own_levels": [{"shell": "p", "range_at_its_few_k_points_eV": [0.03, 1.23], "on_the_dopant_percent": 38}], "energies_looked_at_eV": [-1.2, 7.9], "notes": ["Its k-mesh is too coarse to give a wide band's mean level or filling, and may part one such band into several entries."]}, "r²SCAN, a meta-GGA": {"k_mesh": "6×6×6, shifted off Γ", "spin": "It was run without spin.", "outcome": "It gives no free carriers.", "undoped_gap_eV": 2.965, "conduction_edge": {"shift_eV": 0.268, "weight_kept_percent": 92, "on_the_dopant_percent": 2.9}, "valence_edge": {"note": "It isn't well defined, since the dopant spreads its weight over levels that lie well apart.", "split_between": [{"shift_eV": -0.219, "weight_percent": 57}, {"shift_eV": 0.997, "weight_percent": 26}]}, "gap_between_the_cell's_filled_and_empty_bands_at_the_k_points_run_eV": 1.988, "conduction_band_at_the_level_that_one_electron_for_each_dopant_would_reach": {"slope_over_the_undoped_band's": 0.99, "with_only_the_seven_nearest_put_down_to_the_array": 0.97, "with_the_array's_own_slowing": 0.94, "weight_kept_percent": 88, "on_the_dopant_percent": 3.2, "mostly_in_its_shell": "p", "on_the_replaced_atom_when_undoped_percent": 3.3}, "scattering_potential_for_electrons_eV_ang3": 13.0, "impurity_bands_in_the_gap": [{"mean_eV": 0.14, "range_eV": [-0.34, 0.5], "filled_percent": 100, "on_the_dopant_percent": 26, "on_its_neighbours_percent": 11, "can_hold_electrons": 2}, {"mean_eV": 0.66, "range_eV": [0.44, 0.87], "filled_percent": 100, "on_the_dopant_percent": 35, "on_its_neighbours_percent": 11, "can_hold_electrons": 2}, {"mean_eV": 0.99, "range_eV": [0.83, 1.24], "filled_percent": 100, "on_the_dopant_percent": 39, "on_its_neighbours_percent": 9, "can_hold_electrons": 2}], "dopant's_own_levels": [{"shell": "p", "lies": "in the gap", "mean_eV": 0.71, "range_eV": [-0.02, 1.18], "filled_percent": 100, "on_the_dopant_percent": 36}], "energies_looked_at_eV": [-1.3, 6.7]}, "TASK, a meta-GGA made for band gaps": {"k_mesh": "6×6×6, shifted off Γ", "spin": "It was run without spin.", "outcome": "It gives no free carriers.", "undoped_gap_eV": 4.06, "conduction_edge": {"shift_eV": 0.247, "weight_kept_percent": 92, "on_the_dopant_percent": 2.7}, "valence_edge": {"note": "It isn't well defined, since the dopant spreads its weight over levels that lie well apart.", "split_between": [{"shift_eV": -0.22, "weight_percent": 57}, {"shift_eV": 1.079, "weight_percent": 25}]}, "gap_between_the_cell's_filled_and_empty_bands_at_the_k_points_run_eV": 2.955, "conduction_band_at_the_level_that_one_electron_for_each_dopant_would_reach": {"slope_over_the_undoped_band's": 0.98, "with_only_the_seven_nearest_put_down_to_the_array": 0.96, "with_the_array's_own_slowing": 0.93, "weight_kept_percent": 88, "on_the_dopant_percent": 3.1, "mostly_in_its_shell": "p", "on_the_replaced_atom_when_undoped_percent": 3.0}, "scattering_potential_for_electrons_eV_ang3": 12.0, "impurity_bands_in_the_gap": [{"mean_eV": 0.21, "range_eV": [-0.32, 0.57], "filled_percent": 100, "on_the_dopant_percent": 28, "on_its_neighbours_percent": 11, "can_hold_electrons": 2}, {"mean_eV": 0.73, "range_eV": [0.51, 0.94], "filled_percent": 100, "on_the_dopant_percent": 36, "on_its_neighbours_percent": 10, "can_hold_electrons": 2}, {"mean_eV": 1.09, "range_eV": [0.92, 1.35], "filled_percent": 100, "on_the_dopant_percent": 40, "on_its_neighbours_percent": 8, "can_hold_electrons": 2}], "dopant's_own_levels": [{"shell": "p", "lies": "in the gap", "mean_eV": 0.78, "range_eV": [0.05, 1.29], "filled_percent": 100, "on_the_dopant_percent": 36}], "energies_looked_at_eV": [-1.2, 7.8]}, "LAK, a meta-GGA made for gaps and bonding": {"k_mesh": "6×6×6, shifted off Γ", "spin": "It was run without spin.", "outcome": "It gives no free carriers.", "undoped_gap_eV": 3.246, "conduction_edge": {"shift_eV": 0.291, "weight_kept_percent": 92, "on_the_dopant_percent": 2.8}, "valence_edge": {"note": "It isn't well defined, since the dopant spreads its weight over levels that lie well apart.", "split_between": [{"shift_eV": -0.223, "weight_percent": 57}, {"shift_eV": 0.977, "weight_percent": 26}]}, "gap_between_the_cell's_filled_and_empty_bands_at_the_k_points_run_eV": 2.315, "conduction_band_at_the_level_that_one_electron_for_each_dopant_would_reach": {"slope_over_the_undoped_band's": 0.99, "with_only_the_seven_nearest_put_down_to_the_array": 0.97, "with_the_array's_own_slowing": 0.94, "weight_kept_percent": 88, "on_the_dopant_percent": 3.1, "mostly_in_its_shell": "p", "on_the_replaced_atom_when_undoped_percent": 3.2}, "scattering_potential_for_electrons_eV_ang3": 16.0, "impurity_bands_in_the_gap": [{"mean_eV": 0.13, "range_eV": [-0.34, 0.48], "filled_percent": 100, "on_the_dopant_percent": 26, "on_its_neighbours_percent": 11, "can_hold_electrons": 2}, {"mean_eV": 0.64, "range_eV": [0.43, 0.85], "filled_percent": 100, "on_the_dopant_percent": 35, "on_its_neighbours_percent": 11, "can_hold_electrons": 2}, {"mean_eV": 0.97, "range_eV": [0.81, 1.22], "filled_percent": 100, "on_the_dopant_percent": 39, "on_its_neighbours_percent": 8, "can_hold_electrons": 2}], "dopant's_own_levels": [{"shell": "p", "lies": "in the gap", "mean_eV": 0.69, "range_eV": [-0.03, 1.16], "filled_percent": 100, "on_the_dopant_percent": 35}], "energies_looked_at_eV": [-1.3, 7.0]}, "agreement": "The methods agree on the number of free carriers."}, "run_times": ["PBEsol relaxation of a doped cell in VASP, 8 runs (60 atoms): 242 to 462 s each on 8 vCPUs (AMD EPYC, Intel Xeon).", "r²SCAN relaxation of a doped cell in VASP, 2 runs (60 atoms): 1,183 to 2,997 s each on 32 vCPUs (AMD EPYC).", "r²SCAN relaxation of a doped cell in VASP (30 atoms): 734 s on 16 vCPUs (Intel Xeon).", "r²SCAN stress of the doped cell in VASP (30 atoms): 1,330 s on 16 vCPUs (AMD EPYC).", "r²SCAN stress of the undoped cell in VASP (30 atoms): 1,010 s on 16 vCPUs (AMD EPYC).", "r²SCAN bands of the doped cell in VASP (30 atoms): 865 s on 16 vCPUs (AMD EPYC).", "r²SCAN bands of the undoped cell in VASP (30 atoms): 907 s on 16 vCPUs (AMD EPYC).", "TASK bands of the doped cell in VASP (30 atoms): 2,514 s on 16 vCPUs (Intel Xeon).", "TASK bands of the undoped cell in VASP (30 atoms): 1,101 s on 16 vCPUs (AMD EPYC).", "LAK bands of the doped cell in VASP (30 atoms): 433 s on 16 vCPUs (AMD EPYC).", "LAK bands of the undoped cell in VASP (30 atoms): 1,104 s on 16 vCPUs (AMD EPYC).", "HSE06 bands of the doped cell in VASP (30 atoms): 5,077 s on 32 vCPUs (Intel Xeon).", "HSE06 bands of the undoped cell in VASP (30 atoms): 2,550 s on 32 vCPUs (AMD EPYC)."]}